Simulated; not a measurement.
{"formula": "NaRhF6", "space_group": "C2/m", "property": "refractive index and optical absorption", "method": {"name": "r²SCAN by independent particles, moved to HSE06's gap, without excitons, local fields, phonons or spin–orbit coupling", "program": "dft", "known_error": "We have no test on magnets, and in our tests on 54 other crystals with direct gaps over 1.2 eV, it missed the refractive index measured below the gap by 3% on average."}, "notes": ["The onsets share the error of HSE06's gap. In our one test on a magnet of a 4d or 5d metal HSE06's gap was about 2 eV wider than the measured one, and in 44 magnetic insulators of 3d metals it missed by 0.7 eV on average.", "Coordinates of k are in the reciprocal axes of the conventional cell.", "The remaining notes are on the crystal's structure and ground state.", "r²SCAN can choose the wrong magnetic order, or give one to a crystal that really has none."], "caution": "Some of these results are doubtful; see the notes after them.", "values": {"refractive_index_at_long_wavelengths": 1.7, "electronic_permittivity": 2.9, "refractive_index_at_589_nm": 2.02, "refractive_index_at_589_nm_by_polarisation": {"at 11° from a": 1.58, "along b": 1.91, "at 23° from c": 2.5}, "birefringence_at_long_wavelengths": 0.035, "birefringence_at_589_nm": 0.917, "abbe_number": null, "onset_of_direct_absorption_at_1_per_μm_eV": 1.95, "onset_above_band_gap_eV": 0.06, "onset_of_direct_absorption_at_10_per_μm_eV": 2.04, "direct_absorption_at_589_nm_per_μm": 20, "efficiency_of_an_ideal_solar_cell_0.5_μm_thick_by_direct_absorption_percent": 9.4}, "structure": {"cell": {"a": 9.351, "b": 5.889, "c": 5.469, "beta": 123.97}, "sites": [["Na", "2a", 0, 0, 0], ["Rh", "2d", 0, 0.5, 0.5], ["F", "4i", 0.2747, 0, 0.4122], ["F", "8j", 0.0627, 0.2744, 0.7801]], "relaxed_in": "r²SCAN", "starting_structure": "a calculated one from the Open Quantum Materials Database"}, "ground_state": {"method": "r²SCAN", "program": "dft", "energy_above_hull_meV_per_atom": 6, "magnetic_order": "ferromagnetic", "kind_of_order_is_decided_in_this_method": false}, "notes_on_the_results": {"notes": ["Every transition is moved up by 1.66 eV, which makes the least direct gap 1.95 eV, as in HSE06. The band gap in HSE06 is 1.89 eV, and without phonons nothing is absorbed between the two.", "The transition across r²SCAN's least direct gap, at the zone-boundary point k = (0, 0, 0.5), is forbidden or nearly so: its Kane energy 2|p|²/m is under 0.01 eV. No transition at that point up to 3.0 eV higher has a mean Kane energy of 1 eV. But absorption is strong just above that gap, so the transition across the least direct gap doesn't describe the edge.", "The polarisations' onsets lie close together: their spread, from where one reaches 1 per μm to where all do, is 0.02 eV.", "Up to 9 eV, the mean ε₂, smoothed by 0.1 eV, has 5 peaks, of which the lowest in energy and the most prominent are 2.0 at 2.1 eV, 5.3 at 4.6 eV, 4.0 at 7.7 eV and 8.3 at 8.9 eV.", "Light of 589 nm lies above the direct gap, so the index there is the real part of a complex one, which we haven't tested and which can change fast with the wavelength. The mean index doesn't rise from 656 nm to 486, where it is 1.98 and 1.62, so it has no Abbe number.", "Sunlight (AM1.5G) offers 17.2 mA/cm² above the band gap of 1.89 eV, of which a film 500 nm thick on a mirror, with no reflection at its front, absorbs 6.5 by direct transitions. With only the radiative loss of a perfect absorber with that gap, a film's efficiency would be 9.4%. That is as uncertain as the absorption near the edge.", "The shift exceeds the gap that it corrects, so the strength of the absorption near the edge is uncertain. Where that absorption is strong, the index is uncertain too, even at long wavelengths. In a magnet one shift for all transitions is crude, and those within an ion's own shell, which colour many such crystals, are missing.", "The remaining notes are on the crystal's structure and ground state.", "The crystal's relaxation began in space group Fm-3m with 8 atoms in the primitive cell, and didn't keep that symmetry.", "The crystal lies 6 meV per atom above another structure of this formula, one built by analogy with a form of LiRhF₆, in space group R-3.", "The magnetic order is undecided, since the lowest states are too close to rank with confidence.", "The gap depends on the order: in r²SCAN and on the same k-points, another state, with opposed spins and no net moment, has a gap that is 0.15 eV wider.", "Without a U, the gap in r²SCAN of a compound with moments on an open d shell can be several times too narrow.", "The ground state leaves out spin–orbit coupling, which is strong on Rh, and can change or remove the moments, and with them the order and any gap."]}, "run_times": {"this_property": ["HSE06 single point with band energies (8 atoms, 60 k-points, bands at 4 k-points, spin-polarised): 25 s on 16 vCPUs (Intel Xeon).", "r²SCAN single point with independent-particle optics (8 atoms, 320 k-points, 160-point k-mesh for the optics, 67 bands, k·p interpolation between the k-points, spin-polarised): 13 s on 16 vCPUs (AMD EPYC).", "r²SCAN single point with independent-particle optics (8 atoms, 320 k-points, 1 k-point for the optics, 16 empty bands, spin-polarised): 20 s on 16 vCPUs (Intel Xeon).", "Together these used 15 vCPU-minutes."]}}